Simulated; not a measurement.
{"formula": "Au3ScO6", "space_group": "P-1", "property": "dielectric response", "method": {"name": "r²SCAN perturbation theory, at 0 K", "program": "our DFT code", "known_error": "In our tests against measurements, in r²SCAN, electronic permittivities over 5, in transition metals' compounds, were typically 16% too high (12 crystals), and static ones under 20 in those compounds were 13% off (10, mostly measured at room temperature)."}, "notes": ["In our tests on crystals that have gaps under 1.5 eV and no Pb or Bi, the electronic permittivity was up to 40% off.", "The indices and the reflectance, at normal incidence, hold well below the gap and above the vibrations, and the polarisability is by Clausius and Mossotti's relation. A single permittivity is a mean over directions, and the single index and the reflectance follow from the mean electronic permittivity. The principal indices are listed lowest first, and the birefringence is their spread.", "Tensors have x along a and y in the plane of a and b, and a Born tensor is that of the atom at its site's listed position, with a row for each direction of the field. An element's sites are numbered in the structure's order.", "The listed frequencies are harmonic, at Γ and transverse, with each degenerate set given once. Stability away from Γ wasn't calculated.", "The values leave out spin–orbit coupling.", "The remaining notes are on the crystal's structure and ground state.", "In our tests on compounds of Rh, Ir, Pd, Pt or Au with oxygen or a halogen, the gap in r²SCAN was typically 30 to 50% narrower than HSE06's, which may itself be too wide."], "caution": "Some of these results are doubtful; see the notes after them.", "structure": {"cell": {"a": 4.367, "b": 5.727, "c": 5.832, "alpha": 67.9, "beta": 87.1, "gamma": 90.82}, "sites": [["Au", "1a", 0, 0, 0], ["Au", "1e", 0.5, 0.5, 0], ["Au", "1f", 0.5, 0, 0.5], ["Sc", "1g", 0, 0.5, 0.5], ["O", "2i", 0.1793, 0.1435, 0.6517], ["O", "2i", 0.2393, 0.6884, 0.154], ["O", "2i", 0.3172, 0.6549, 0.6745]], "relaxed_in": "r²SCAN", "starting_structure": "a guess, made by putting other elements into another crystal's structure, and relaxing or resizing it with learned potentials"}, "values": {"static_permittivity": 11.5, "electronic_permittivity": 6.5, "ionic_permittivity": 4.96, "refractive_index": 2.55, "principal_refractive_indices": [2.061, 2.704, 2.82], "birefringence": 0.759, "reflectance_below_the_gap": 0.191, "electronic_polarisability_Å3_per_formula_unit": 20.8, "static_permittivity_tensor": [[11.0, -1.5, -0.9], [-1.5, 11.5, -0.4], [-0.9, -0.4, 11.8]], "electronic_permittivity_tensor": [[5.84, -1.69, -0.7], [-1.69, 6.56, -0.42], [-0.7, -0.42, 7.1]], "born_charges_e": [{"site": "Au1", "mean": 1.94, "tensor": [[1.3, -0.58, -0.12], [-0.76, 1.58, -1.13], [-0.28, -1.06, 2.95]]}, {"site": "Au2", "mean": 2.08, "tensor": [[1.97, -1.48, -0.24], [-1.68, 1.63, 0.9], [0.57, 0.68, 2.65]]}, {"site": "Au3", "mean": 2.14, "tensor": [[2.22, -0.79, -1.17], [-0.28, 3.05, -0.05], [-2.0, -0.1, 1.15]]}, {"site": "Sc", "mean": 4.43, "tensor": [[4.07, 0.49, 0.58], [0.36, 4.51, -0.2], [0.26, -0.51, 4.72]]}, {"site": "O1", "mean": -1.8, "tensor": [[-1.68, 0.83, 0.63], [0.72, -1.56, -0.18], [0.78, -0.13, -2.14]]}, {"site": "O2", "mean": -1.74, "tensor": [[-1.7, 1.0, 0.43], [1.02, -2.14, -0.03], [0.5, 0.2, -1.39]]}, {"site": "O3", "mean": -1.76, "tensor": [[-1.4, -0.65, -0.59], [-0.57, -1.68, 0.45], [-0.55, 0.42, -2.2]]}], "infrared_active_frequencies_cm-1": [103, 110, 132, 138, 155, 172, 221, 235, 256, 271, 312, 324, 564, 601, 623, 633, 661, 706], "permittivity_that_each_adds": [0.06, 0.19, 0.04, 0.68, 0.46, 0.61, 0.03, 0.7, 0.05, 0.29, 0.03, 0.37, 0.02, 0.36, 0.23, 0.21, 0.57, 0.05], "other_optical_frequencies_cm-1": [115, 162, 256, 504, 546, 605, 628, 669, 729], "highest_polar_longitudinal_frequency_cm-1": 744}, "ground_state": {"method": "r²SCAN", "program": "our DFT code", "energy_above_hull_meV_per_atom": 0, "magnetic_order": "none"}, "repeats": [{"of": "the dielectric response", "report": ["VASP calculated the response to a field from finite fields, and the vibrations at Γ from displacements in r²SCAN, for the crystal as our DFT code relaxed it.", "Electronic permittivity ε∞, with the ions held: principal values of 4.24, 7.34 and 7.99, with a mean of 6.53. Well below the gap and above the vibrations, the mean gives a refractive index of 2.555, and the birefringence is 0.767.", "Born charges in e, as means over directions, with their range over an element's sites: Au +1.94 to +2.14, Sc +4.43, O −1.80 to −1.74.", "Static permittivity, with the ions free and the cell held: principal values of 9.48, 12.2 and 13.0, with a mean of 11.5. Of the 5.01 that the ions add to the mean, 0.69 comes from the vibration at 138 cm⁻¹ (kinetic energy 65% Au and 30% Sc), 0.69 from that at 233 cm⁻¹ (72% O, 15% Sc and 12% Au) and 0.62 from that at 171 cm⁻¹ (51% Sc and 47% Au). The lowest vibration that adds 0.1 or more is at 110 cm⁻¹ (95% Au), and adds 0.19. The polar vibrations' mean frequency, weighted by what each adds and taken over inverse squares, is 202 cm⁻¹.", "Optical vibrations at Γ, without the longitudinal shift, run from 103 to 730 cm⁻¹, and number 27. The lowest one's kinetic energy is 94% Au, and the highest one's 100% O. With the field that a long polar wave brings, the highest frequency in any direction is 745 cm⁻¹, and that vibration's kinetic energy is 91% O.", "VASP's response to a field is on a fixed k-mesh, and unlike our DFT code's has no test of its own error. We set its finite fields up to 2.5 times as strong as those from which VASP warns of tunnelling."]}], "notes_on_the_results": {"notes": ["The k-mesh may be coarse for the vibrations. It wasn't refined further, since a small error in their forces would change the static permittivity by under 4%.", "The least direct gap is only 1.30 eV in r²SCAN, whose gaps are usually too narrow, so the electronic permittivity and the figures that grow with it may be too large. In our tests r²SCAN's ε∞ was 7% above measurement in GaAs, but 29% in Cu₂O, whose band edge has d states.", "Of the 4.96 that the ions add to the mean permittivity, 0.70 comes from the vibration at 235 cm⁻¹ (kinetic energy 72% O, 16% Sc and 12% Au), 0.68 from that at 138 cm⁻¹ (65% Au and 30% Sc) and 0.61 from that at 172 cm⁻¹ (50% Sc and 47% Au). The lowest vibration that adds 0.1 or more is at 110 cm⁻¹ (95% Au), and adds 0.19. The polar vibrations' mean frequency, weighted by what each adds and taken over inverse squares, is 203 cm⁻¹.", "The lowest optical vibration's kinetic energy is 94% Au, and the highest one's 100% O.", "The structure's symmetry forbids piezoelectricity."]}, "run_times": {"this_property": ["Our DFT code, r²SCAN DFPT Γ-point phonons, permittivity and Born charges with their ground state (10 atoms, 180 k-points, further k-points of its own for the field's response): 63 s on 16 vCPUs (AMD EPYC)."]}}